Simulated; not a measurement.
{"formula": "Fe2Pt5Al", "space_group": "Pbam", "property": "altermagnetism and spin splitting", "method": {"name": "r²SCAN", "program": "dft", "known_error": "Its classing of a given order agreed with a second analysis for all 137 antiferromagnets in our tests, so it is as sure as the calculated order and structure."}, "notes": ["The values leave out spin–orbit coupling.", "The remaining notes are on the crystal's structure and ground state.", "r²SCAN puts the magnetic metals Cr, Fe and Co too low in energy beside many of their compounds, so one that has been made can seem unstable, most of all where that element is among its competing phases.", "A non-collinear magnetic order, of which none was calculated, may be lower.", "r²SCAN can give a metal moments that are too large, or that the real one lacks, and can choose the wrong order."], "values": {"is_altermagnet": false, "largest_spin_moment_within_a_sphere_μB": 3.46, "best_other_order_less_best_altermagnet_meV_per_magnetic_atom": -36}, "structure": {"cell": {"a": 5.418, "b": 10.688, "c": 3.987}, "sites": [["Fe", "4g", 0.1925, 0.1386, 0], ["Pt", "2b", 0, 0, 0.5], ["Pt", "4g", 0.2013, 0.3926, 0], ["Pt", "4h", 0.0565, 0.7394, 0.5], ["Al", "2d", 0, 0.5, 0.5]], "relaxed_in": "r²SCAN", "starting_structure": "a calculated one from the Alexandria database"}, "ground_state": {"method": "r²SCAN", "program": "dft", "energy_above_hull_meV_per_atom": 10, "magnetic_order": "antiferromagnetic"}, "notes_on_the_results": {"notes": ["In the calculated order, spins are parallel out to 3.62 Å, and opposed in all of the Fe–Fe pairs at 3.99 Å and in none at 4.46 Å. The real crystal's pattern can be another.", "It isn't an altermagnet, since a translation takes one spin's atoms to the other's, which makes the two spins' bands the same at every k-point. Of the orders that were searched, the best altermagnet lies 36 meV per Fe higher. That compares the best order of each sort on the structure and k-points of the search's rougher runs, and so leaves out what each gains by relaxing."]}}